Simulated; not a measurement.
{"formula": "LaMn2Si2B", "space_group": "P4/mmm", "property": "magnetocrystalline anisotropy and orbital moments", "method": {"name": "r²SCAN with spin–orbit coupling, in the projected form, by second variation, summed by tetrahedra, without the spins' canting", "program": "dft", "known_error": "On 20 ferromagnetic metals in our tests, given their measured structures and orders, it had the measured easy direction for 16 and the anisotropy constant within a factor of two for 10, but another order can reverse its sign. r²SCAN has no unique form for spins that can tilt. On 60 random magnets with small cells, in the DFT code but with smearing, older PAW data and coarser k-meshes, the spin–orbit part in its multicollinear form, which we trust less, differed from the projected form's by a median of 21%, and had the other sign for 6."}, "notes": ["The anisotropy is for 0 K, and includes the dipolar energy. We haven't tested the orbital moments against measurements.", "The remaining notes are on the crystal's structure and ground state.", "r²SCAN can give a metal moments that are too large, or that the real one lacks, and can choose the wrong order."], "caution": "The crystal's structure or ground state is in some doubt; see the notes after the results.", "structure": {"cell": {"a": 4.126, "c": 5.529}, "sites": [["La", "1a", 0, 0, 0], ["Mn", "2e", 0, 0.5, 0.5], ["Si", "2h", 0.5, 0.5, 0.2282], ["B", "1b", 0, 0, 0.5]], "relaxed_in": "r²SCAN", "starting_structure": "a calculated one, made by putting other elements into a structure from the Materials Project or the Crystallography Open Database and relaxing it with the learned potential PET-OMat"}, "values": {"anisotropy_constant_MJ_per_m3": -0.49, "anisotropy_energy_meV_per_magnetic_atom": -0.14, "easy_plane_at_right_angles_to": "c", "direction_is_clear_of_the_k_point_error": true, "field_that_turns_it_out_of_the_plane_T": 1.8, "spin_magnetisation_T": 0.67, "orbital_moments_μB": {"spins along c": {"La": 0.004, "Mn": 0.009, "B": -0.003}, "spins along a": {"La": -0.004, "Mn": 0.013, "B": -0.002}}}, "ground_state": {"method": "r²SCAN", "program": "dft", "energy_above_hull_meV_per_atom": 111, "magnetic_order": "ferromagnetic", "kind_of_order_is_decided_in_this_method": false}, "notes_on_the_results": {"notes": ["Spin–orbit coupling is added to the collinear state by second variation. In r²SCAN the spin moments within atomic spheres are Mn 2.71, Si −0.11, B −0.29 μB.", "The spins lie in the plane at right angles to c. Along c they cost 0.143 meV per magnetic atom more, so K = −0.49 MJ/m³, to within about 0.01 from the k-points and how they are summed.", "In meV per magnetic atom, the energy along a less that along c is made of −0.092 from spin–orbit coupling in second variation with smearing, −0.006 from removing the smearing and −0.046 from the dipolar fields between the atoms (without a sample's shape). Half the change in each element's spin–orbit energy is La −0.087, Mn +0.002, Si +0.000, B +0.000. That splits what two elements cause together equally between them, and would add up to the first part if second order were exact.", "Orbital moments are means over a site's atoms, projected on orthogonalised (Löwdin) atomic orbitals, in second variation, and positive where parallel to the atom's spin.", "As a magnet it has no easy axis, and so no magnetic hardness.", "The dipolar part is summed over the spin density of the run without spin–orbit coupling. It leaves out each atom's field on itself, taking an atom to be all the points that lie nearest to it. With touching spheres as the atoms, it would be −0.033 meV per magnetic atom, in place of −0.046.", "In its projected form, r²SCAN sees the spin density only along the direction that is being tested, so a tilt of the spins away from that direction has no exchange field. Symmetry lets the spins cant when they lie along some of these directions. The projected form leaves out the energy of that canting, which can exceed the whole anisotropy, and reverse its sign.", "The finest k-mesh has 4,536 points. The directions' energies are summed on it by tetrahedra, which have no smearing but converge more slowly with the k-mesh. The density, the spin and orbital moments and the elements' shares have a Gaussian smearing of 0.1 eV. The PAW data and the cutoff, of 528 eV, are the defaults of the DFT code.", "The remaining notes are on the crystal's structure and ground state.", "The magnetic order is undecided, since the lowest states are too close to rank with confidence."]}, "run_times": {"this_property": ["r²SCAN single point (6 atoms, 567 k-points, spin-polarised): 16 s on 4 vCPUs (Intel Xeon).", "NumPy and SciPy, dipolar sum over the spin density: 11 s on 4 vCPUs (Intel Xeon).", "r²SCAN single point with force-theorem magnetic anisotropy, continued from the converged state (6 atoms, 567 k-points, 4,536-point k-mesh for the non-self-consistent bands, spin-polarised): 2.5 min on 4 vCPUs (Intel Xeon).", "Together these used 12 vCPU-minutes."]}}